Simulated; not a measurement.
{"formula": "Rb2Pt(SeO3)2", "space_group": "C2/m", "property": "effective masses", "method": {"name": "r²SCAN+rVV10 without spin–orbit coupling or phonons, as the bare bands' conductivity masses, averaged over each edge's carriers at 300 K", "program": "The DFT code and BoltzTraP2 26.3.1"}, "notes": ["A carrier's mass is the harmonic mean over directions.", "The distance to the next band is the least at one k-point, among the states within 0.1 eV of the edge.", "Spin–orbit coupling on its heavy atoms can change the masses markedly.", "Values are capped at 50 mₑ. A heavier mass is only rough, and the interpolation's noise can make it far too light.", "Coordinates of k are in the reciprocal axes of the conventional cell.", "The remaining notes are on the crystal's structure and ground state.", "In our tests on compounds of Rh, Ir, Pd, Pt or Au with oxygen or a halogen, the gap in r²SCAN+rVV10 was typically 30 to 50% narrower than HSE06's, which may itself be too wide."], "caution": "Some of these results are doubtful; see the notes after them.", "values": {"electron_mass_mₑ": 2.0, "electron_masses_by_direction_mₑ": {"along b": 1.4, "at 17° from c": 1.6, "at 17° from the normal to the bc plane": 5.4}, "electron_density_of_states_mass_mₑ": 3.2, "effective_density_of_conduction_states_at_300_K_per_cm3": 1.5e+20, "conduction_bottom_at": "near k = (0.96, 0.37, −0.5)", "distance_to_the_next_conduction_band_eV": 0.98, "hole_mass_mₑ": 7.8, "hole_masses_by_direction_mₑ": {"along b": 2.7, "at 22° from the normal to the ab plane": "over 50", "at 2° from [10−1]": "over 50"}, "hole_density_of_states_mass_mₑ": 15, "effective_density_of_valence_states_at_300_K_per_cm3": 1.5e+21, "valence_top_at": "zone-boundary point k = (0.5, 0.5, −0.5)", "distance_to_the_next_valence_band_eV": 0.34}, "structure": {"cell": {"a": 12.625, "b": 5.3, "c": 7.425, "beta": 126.05}, "sites": [["Rb", "4i", 0.1897, 0, 0.7651], ["Pt", "2a", 0, 0, 0], ["Se", "4i", 0.428, 0, 0.6576], ["O", "4i", 0.4096, 0, 0.2009], ["O", "8j", 0.113, 0.2465, 0.2477]], "relaxed_in": "r²SCAN+rVV10", "starting_structure": "a calculated one from the Alexandria database"}, "ground_state": {"method": "r²SCAN+rVV10", "program": "dft", "energy_above_hull_meV_per_atom": 101, "magnetic_order": "none"}, "notes_on_the_results": {"notes": ["Holes, whose edge lies at the zone-boundary point k = (0.5, 0.5, −0.5): 2.66 mₑ along b, 110 at 22° from the normal to the ab plane and 580 at 2° from [10−1], with a harmonic mean of 7.75. Their density-of-states mass, with all bands and valleys, is 15.0 mₑ. At the edge's own wavevector, the next band lies 0.41 eV lower. Among the states within 0.1 eV of the edge, that vertical distance falls to about 0.34 eV.", "The remaining notes are on the crystal's structure and ground state.", "The crystal's relaxation moved far from the starting structure."], "on_the_method": {"known_error": "We have no test on bands as narrow as its holes', whose masses depend strongly on the functional, and whose real carriers often hop as small polarons."}}, "run_times": {"this_property": ["r²SCAN+rVV10 single point with band energies, 5 runs (11 atoms, 45 k-points): from 7 s (bands at 78 k-points) to 16 s (bands at 286 k-points) on 16 vCPUs (Intel Xeon), summing to 60 s.", "r²SCAN+rVV10 single point with band energies (11 atoms, 45 k-points, bands at 1 k-point): 9 s on 4 vCPUs (Intel Xeon).", "BoltzTraP2, band interpolation and Boltzmann transport (11 atoms, 3 bands, 585 irreducible k-points): 5 s on 4 vCPUs (Intel Xeon).", "Together these used 17 vCPU-minutes."]}}